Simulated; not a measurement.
{"film": "amorphous InGaZnO₄ of low density (5.24 g/cm³)", "defect": "one added H", "series": "Added H atoms in amorphous InGaZnO₄ of low density (5.24 g/cm³), from site to site", "method": "Plane-wave PAW DFT in our DFT code, at the one k-point (¼, ¼, ¼) and at the film's own fixed lattice. r²SCAN found the structures, with the middle of a smooth cutoff at 330 eV in the searches and then at 540 eV. HSE06, DD-PBE0 and HISS are single points at those structures, at 510 eV. DD-PBE0 has 1/ε∞ = 0.307 of exact exchange, by the film's calculated ε∞, and HISS is a double range-separated hybrid. An even number of electrons was relaxed without spin, and then tested for a lower magnetic state in r²SCAN, but in the hybrids only at saddles with a narrow gap. \"HSE06, relaxed\" is no single point, but has each structure converged again in HSE06. At each charge DFT relaxed starting structures about the site, and for a full shell that stayed there a learned potential proposed more. The lowest form at the site was taken, which needn't be the lowest in the cell. Where hops were searched, it then settled, step by step, into any lower minimum that it reaches with its electrons kept, either over less than 0.2 eV or, if that minimum is no hop away, by a way no higher than its lowest hop. Values are for the settled form unless they say otherwise. H was searched throughout one sphere, of radius 3.5 Å about an O, so its forms lie at different places. At +1 it's a hydroxyl. At −1 it was searched as H⁻ on metal, and separately as a hydroxyl beside two electrons that metals trap within 4.2 Å of the H, and a level takes the lower of those in each method unless it says otherwise. That second search mostly began by drawing two metals together as the O between them made way. It had no learned potential, hops or settling, so how fast its form arises is unknown, and charge 0 wasn't started from it. A formation energy has the Fermi level at the conduction edge, counts O from ½O₂ and H from ½H₂ at rest, and has Kumagai and Oba's correction for a charge's images. A level (q/q′) is the Fermi level at which those charges tie. Levels are counted from the same method's conduction edge in the perfect cell, with its atoms at rest, so a negative one is in the gap and a positive one in the band. That edge is at Γ, from a 2×2×2 mesh. Electrons that spread over more than a quarter of the atoms are the band's, and give no value. Atoms' shares and charges, lengths and harmonic wavenumbers are r²SCAN's. A free energy adds the ideal gas and three modes for each atom that comes or goes, and no other change in the film's vibrations or edges. To see whether the glass itself had relaxed, each full shell's form was undone, with any missing O put back in the best of up to 25 holes. A form one hop away wasn't, and may include such a gain. It's the end of one of the lowest few hops, and others may end lower. In, Ga and Zn count as bonded to O within 2.65, 2.35 and 2.5 Å, and to H within 2.45, 2.2 and 2.25. A bond to O is broken or made if it passes that by 0.15 Å on both sides. Coordinates are in Å from the O, the vacant site, the H or the middle of two H.", "film's_making": "The film is modelled by 8 cubic, periodic and stoichiometric cells of 168 atoms, with no surface and no hydrogen of their own. A learned potential cooled each from a melt, at 10 K/ps from 1,900 to 700 K, in a swollen box that it then released, which left it less dense, with wider voids. r²SCAN relaxed the cells to zero pressure, though a cube keeps a shear stress of about 1 GPa, and aged them: it put a vacancy (neutral, and +2) or a proton at each O, or a hydride beside each metal atom, relaxed, undid that and relaxed again, and kept any form that was over 0.04 eV lower with no O–O or metal–metal bond. A wider search can still find lower ones. A sputtered or ALD film isn't made so, and its structure may differ.", "known_errors": "At 34 sites r²SCAN's search was repeated with twice the effort and another seed. Of their 60 forms, 49 kept their energy within 0.05 eV. Seven came out lower, by up to 0.4 eV (about 30% of r²SCAN's gap), and four higher, by up to 0.75. Forms in five compositions were relaxed again in cells eight times as large, in r²SCAN at the lower cutoff and with no new search. Some bare vacancies then gave their electrons to the band, and fell by 0.4 to 1.5 eV (30% of r²SCAN's gap or more), so the small cell can hold forms that a film wouldn't. They were all three neutral ones whose filled level lay within 0.3 eV of the conduction edge, three of 13 from there to 0.7, and seven of nine at +1 within 0.6, but none of 13 deeper forms. With electrons kept at the defect, 39 levels moved by 0.05 eV (root mean square; 4% of that gap), and 81 formation energies by 0.06, but 20 others, in which more than five atoms move over 0.5 Å, by 0.18 (15%). At the same structures, 16 r²SCAN levels differed in VASP by 0.04 eV, and 40 formation energies by 0.07 (root mean squares; 3 and 5% of the gap). From each method's conduction edge, 29 levels lay on average 0.57 eV higher in r²SCAN than in the RPA with G₀W₀'s edge, and 0.40 higher in HSE06 (19 and 14% of G₀W₀'s gap). DD-PBE0's and HISS's differed from the RPA's by 2 and 5% of it (root mean squares), though their gaps are 17% wider. Those tests were made before the hydroxyl was searched at −1. With about twice the starts its energy stayed within 0.05 eV at 17 of 24 sites, fell at six, by up to 0.3 eV (about 25% of r²SCAN's gap), and rose at one, by 0.4. A site then also starts from the whole cell's other minima, which lowered about one in eight, by a median of 0.3 eV and up to 1.2. Others may be missed by as much. In cells eight times as large, 20 forms with two electrons trapped beside one H were relaxed again too. Five of the nine whose filled level lay over r²SCAN's conduction edge or within 0.3 eV of it gave them to the band, but none of 11 deeper ones. With their electrons kept, their levels moved by 0.05 eV (root mean square; 3% of r²SCAN's gap). With the hydroxyl, 13 r²SCAN levels differed in VASP by 0.02 eV (2% of the gap), and 11 lay on average 0.57 eV over the RPA's, HSE06's 0.36 over, DD-PBE0's 0.04 under and HISS's 0.06 over (19, 12, 1 and 2% of G₀W₀'s gap). The correction for images puts its whole charge at the H, which by a model of two point charges lowers its level by about 0.02 eV.", "lab_check": "We found no measured thermodynamic level or formation energy of this defect in an amorphous film, so those and their trends with composition are unchecked. r²SCAN and HSE06 make H a shallow donor in crystalline ZnO, In₂O₃ and β-Ga₂O₃, as H or muonium is observed to be, while DD-PBE0 and HISS put its (+1/−1) level 0.3 eV under β-Ga₂O₃'s conduction edge. In dense amorphous InGaZnO₄ each method makes the lowest H⁺ stabler than the lowest H⁻ up to the conduction edge, in all eight cells, and in HSE06 no neutral atom was stable at any of 58 sites, as measured carriers and muons imply. A hydroxyl beside two trapped electrons, which was searched after that check, is stabler than the cell's lowest H⁺ at the edge in one of them in DD-PBE0 and HISS, and in none in r²SCAN or HSE06. With no bar set, H⁻'s filled level there (at the 50 or so sites where it stood out from the valence band) was on average 27% shallower in HSE06 than a measured state that grows with H but may be OH's, and 3 to 6% deeper in HISS and DD-PBE0. Five of hydrogen's harmonic wavenumbers in crystalline ZnO and In₂O₃ were 5.3% from measured ones in r²SCAN (root mean square, with the stretches' anharmonicity taken out), which just misses our bar of 5%. HSE06's gap of amorphous InGaZnO₄ is 21% under measured ones, and DD-PBE0's and HISS's are 8 to 9% over.", "cell": {"atoms": "In24 Ga24 Zn24 O96", "side_Å": 13.19, "film's_density_g/cm³": 5.24}, "site": "cell 5, site 98, an O that was chosen at random, apart from its cell's others", "cell's_gap_eV": {"r²SCAN": 1.35, "HSE06": 2.49, "DD-PBE0": 3.74, "HISS": 3.38, "HSE06, relaxed": 2.54}, "calculated_static_permittivity_in_the_correction": 10.0, "charges": [{"charge": "+1", "starting_structures": "55, of which 13 went to another place or bonding", "hydrogen_is": "a hydroxyl", "hydrogen": [{"nearest_O_Å": 0.969, "next_O_Å": 2.25, "between_those_O_Å": 2.87, "nearest_O's_metals": "Ga at 1.88 Å (4 O), In at 2.18 Å (6 O)", "Bader_charge_e": 0.6}], "from_the_chosen_site_Å": 3.98, "film's_change": {"furthest_move": "O by 0.47 Å", "bonds_broken": "1 Zn–O"}, "atoms_within_3.5_Å_xyz": "H 0.00 0.00 0.00; O -0.24 -0.86 0.38; O 1.75 0.18 -1.41; Ga 1.10 -2.14 0.06; In -2.26 -1.23 -0.35; Zn 0.58 -1.04 -2.46; O -2.73 0.71 0.40; Ga 2.86 0.27 0.07; O -1.37 -1.20 -2.27; O 2.70 -1.54 0.64; O -0.82 2.31 -2.08; Zn -2.20 1.01 2.39; Zn -2.54 1.99 -1.12; O 1.02 -2.81 -1.68", "H's_wavenumbers_cm⁻¹": [3692, 963, 619], "formation_energy_eV": {"r²SCAN": -0.93, "HSE06": -0.76, "DD-PBE0": -0.27, "HISS": -0.48, "HSE06, relaxed": -0.73}, "of_which_the_images'_correction_in_r²SCAN_eV": 0.14, "to_add_for_a_free_energy_eV": {"for its H, against 0.05 bar of H₂": {"100 °C": 0.44, "250 °C": 0.56}}}, {"charge": "0", "searched_without": "any start from the hydroxyl beside trapped electrons, which with one electron may be a form too, and the lowest", "starting_structures": "2, of which 2 gave electrons to the conduction band", "no_form": "r²SCAN found none here, and the hybrids weren't tried."}, {"charge": "−1", "searched_as": "H⁻ on metal", "starting_structures": "45, of which 13 went to another place or bonding and 9 gave electrons to the conduction band", "hydrogen_is": "H on metal", "hydrogen": [{"nearest_O_Å": 2.258, "its_metals": "Ga at 1.61 Å (4 O), Ga at 1.79 Å (4 O)", "Bader_charge_e": -0.44}], "from_the_chosen_site_Å": 3.03, "film's_change": {"furthest_move": "O by 0.79 Å", "move_over_0.5_Å": "1 O", "bonds_made": "1 In–O"}, "atoms_within_3.5_Å_xyz": "H 0.00 0.00 0.00; Ga 1.28 -0.08 -0.96; Ga -1.13 1.16 -0.77; O -0.32 -0.95 2.02; O 0.54 1.83 -1.48; O 1.26 -2.02 -0.63; O -1.54 1.67 0.99; O -1.74 -0.30 -1.79; Ga -0.54 0.84 2.35; Zn 1.30 -1.92 1.31; O 1.16 1.48 2.17; O 2.88 0.20 -0.07; Zn 2.80 0.45 1.86; O 2.13 -0.24 -2.62", "H's_wavenumbers_cm⁻¹": [1733, 1292, 717], "highest_filled_Kohn–Sham_level_with_over_8%_on_H,_where_near_or_over_the_valence_edge_eV": {"r²SCAN": -1.24, "HSE06": -2.18, "DD-PBE0": -3.38, "HISS": -2.99, "HSE06, relaxed": -2.2}, "formation_energy_eV": {"r²SCAN": 1.29, "HSE06": 1.19, "DD-PBE0": 0.67, "HISS": 0.9, "HSE06, relaxed": 1.16}, "of_which_the_images'_correction_in_r²SCAN_eV": 0.13, "to_add_for_a_free_energy_eV": {"for its H, against 0.05 bar of H₂": {"100 °C": 0.35, "250 °C": 0.47}}}, {"charge": "−1", "searched_as": "a hydroxyl beside two trapped electrons", "starting_structures": "102, of which 38 gave electrons to the conduction band, 6 trapped their charge elsewhere in the film and 25 went to another place or bonding", "hydrogen_is": "a hydroxyl", "hydrogen": [{"nearest_O_Å": 0.977, "next_O_Å": 1.99, "between_those_O_Å": 2.93, "nearest_O's_metals": "Zn at 2.03 Å (5 O), In at 2.14 Å (3 O)", "Bader_charge_e": 0.59}], "trapped_electrons": {"in_a_bond_whose_level_is_mixed_with_r²SCAN's_highest_valence_state,_or_lies_under_it": "In with 3 O (and gains 0.63 e), Ga with 3 O (and gains 0.57 e)", "closest_of_those_metals": "In–Ga at 2.64 Å, against 3.33 in the perfect film"}, "from_the_chosen_site_Å": 3.29, "film's_change": {"furthest_move": "O by 3.43 Å", "move_over_0.5_Å": "4 O, 3 Zn, 1 Ga and 1 In", "bonds_broken": "4 In–O, 1 Ga–O and 3 Zn–O", "bonds_made": "1 In–O and 3 Zn–O"}, "atoms_within_3.5_Å_xyz": "H 0.00 0.00 0.00; O 0.67 -0.05 -0.71; O -1.41 0.75 1.19; Zn -0.14 0.75 -2.39; Ga 1.31 2.17 0.15; O -0.79 -2.44 -0.12; In 1.09 -2.11 -1.11; O 1.68 1.20 1.67; In -2.67 -0.25 -0.07; O 0.09 2.49 -1.19; Zn 1.82 -0.62 2.26; O -2.20 0.71 -1.88; O 0.27 -1.61 2.81; Zn -0.92 -2.78 1.83", "H's_wavenumbers_cm⁻¹": [3506, 927, 875], "trapped_electrons'_Kohn–Sham_level_eV": {"HSE06": -1.84, "DD-PBE0": -2.96, "HISS": -2.46, "HSE06, relaxed": -1.84}, "formation_energy_eV": {"r²SCAN": 0.41, "HSE06": 0.04, "DD-PBE0": -0.42, "HISS": -0.15, "HSE06, relaxed": -0.01}, "of_which_the_images'_correction_in_r²SCAN_eV": 0.1, "relaxed_at_+1,_in_r²SCAN_at_the_lower_cutoff": {"over_the_form_given_at_+1_eV": 1.67, "film's_furthest_atom_from_its_first_place_Å": 3.54}}], "level_(+1/−1)_from_the_conduction_edge_eV": {"r²SCAN": 0.67, "HSE06": 0.4, "DD-PBE0": -0.07, "HISS": 0.16, "HSE06, relaxed": 0.36}, "that_level_with_each_form_at_−1_eV": {"searched as H⁻ on metal": {"r²SCAN": 1.11, "HSE06": 0.98, "DD-PBE0": 0.47, "HISS": 0.69, "HSE06, relaxed": 0.94}, "searched as a hydroxyl beside two trapped electrons": {"r²SCAN": 0.67, "HSE06": 0.4, "DD-PBE0": -0.07, "HISS": 0.16, "HSE06, relaxed": 0.36}}, "stable_charge_at_the_conduction_edge,_before_any_hop": {"r²SCAN": "+1", "HSE06": "+1", "DD-PBE0": "−1", "HISS": "+1", "HSE06, relaxed": "+1"}, "those_methods_agree_on_it": false, "notes": ["At charge +1, it settled outside the places or the bonding that were searched, and the values are for where it went.", "In the second form at −1, the film doesn't go back once the defect is undone, but in r²SCAN stays 0.20 eV over where it began."], "note_on_the_runs": "A run of rough relaxations has up to four, with the time of all and the steps of the longest.", "run_times": ["rough r²SCAN relaxations of a search, in our DFT code, 32 runs (168 to 169 atoms): 61 to 777 s each on 8 vCPUs (AMD EPYC).", "relaxations with a learned potential, and not DFT, 2 runs (169 atoms): 3 to 5 s each on one shared H100.", "r²SCAN relaxation and single point, in our DFT code, 5 runs (168 to 169 atoms): 193 to 350 s each on 8 vCPUs (AMD EPYC, Intel Xeon).", "single points in HSE06, DD-PBE0, HISS, with the search for lower states, in our DFT code, 3 runs (168 to 169 atoms): 44 to 46 s each on one H200.", "HSE06 relaxation and single point, in our DFT code, 3 runs (168 to 169 atoms): 24 to 27 s each on one H200.", "r²SCAN force constants by finite differences, in our DFT code, 3 runs (169 atoms): 244 to 633 s each on 8 vCPUs (AMD EPYC, Intel Xeon).", "the molecule H₂ in each method, in our DFT code (2 atoms): 47 s on one H200.", "rough r²SCAN relaxations of a search, in our DFT code, 28 runs (168 to 169 atoms): 261 to 3,370 s each on 4 vCPUs (AMD EPYC, Intel Xeon).", "single points in HSE06, DD-PBE0, HISS, with the search for lower states, in our DFT code (169 atoms): 65 s on one H100.", "HSE06 relaxation and single point, in our DFT code (169 atoms): 28 s on one H100.", "single points in r²SCAN, HSE06, DD-PBE0, HISS, with the search for lower states, in our DFT code (168 atoms): 127 s on one H200.", "single points in HSE06, with the search for lower states, in our DFT code (168 atoms): 38 s on one H200."]}